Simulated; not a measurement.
{"formula": "Ce2Pt8P", "space_group": "Amm2", "property": "electron–phonon coupling and superconductivity", "method": {"name": "An attempt at harmonic phonons and their coupling to the electrons by linear response in r²SCAN, without spin–orbit coupling", "program": "dft", "known_error": "In our tests, several metals that have been made had an imaginary phonon in PBEsol, and of the 48 that didn't, three had one in r²SCAN."}, "notes": ["The run wasn't on the structure given, but on the one to which it relaxes again in r²SCAN without moments.", "The remaining notes are on the crystal's structure and ground state.", "r²SCAN leaves the 4f electron of trivalent Ce at the Fermi level, which can make an insulator a metal. A partly filled 4f shell has several states in r²SCAN, and a calculation can end in one that is up to 0.1 eV per atom above the lowest.", "r²SCAN can give a metal moments that are too large, or that the real one lacks, and can choose the wrong order."], "caution": "The crystal's structure or ground state is in some doubt; see the notes after the results.", "structure": {"cell": {"a": 4.272, "b": 17.46, "c": 5.42}, "sites": [["Ce", "4d", 0, 0.1244, 0], ["Pt", "2a", 0, 0, 0.4898], ["Pt", "2b", 0.5, 0, 0.8636], ["Pt", "4d", 0, 0.2008, 0.5024], ["Pt", "4e", 0.5, 0.1097, 0.4949], ["Pt", "4e", 0.5, 0.247, 0.7592], ["P", "2b", 0.5, 0, 0.2717]], "relaxed_in": "r²SCAN", "starting_structure": "a calculated one from the Materials Project"}, "values": {"electron_phonon_coupling_lambda": null, "superconducting_temperature_K": null}, "ground_state": {"method": "r²SCAN", "program": "dft", "energy_above_hull_meV_per_atom": 0, "magnetic_order": "ferromagnetic", "kind_of_order_is_decided_in_this_method": false}, "notes_on_the_results": {"notes": ["No value is given. The ground state has moments, which a run in PBEsol didn't keep, and this calculation is of the crystal without them. r²SCAN treats the f electrons of Ce as ordinary band electrons, which is wrong where they are nearly localised.", "In r²SCAN it has an imaginary harmonic phonon, of 37.3i meV at q = (0, 1, 0.33) in the reciprocal axes of the cell that is given. The crystal may distort, or be held by its atoms' own motion, or the functional may be wrong. In that phonon, Ce has 90% of the atoms' mean square displacement. That displacement is 100% along a. Of the mean square motion between Ce and its nearest neighbours (Pt), 28% is along the bonds and the rest across them.", "The remaining notes are on the crystal's structure and ground state.", "The magnetic order is undecided, since the lowest states are too close to rank with confidence."]}, "run_times": {"this_property": ["r²SCAN single point, 2 runs (11 atoms): 16 s (48 k-points) and 65 s (432 k-points) on 4 vCPUs (Intel Xeon).", "r²SCAN relaxation (11 atoms, 224 k-points, 6 steps): 11 s on 16 vCPUs (AMD EPYC).", "r²SCAN DFPT electron–phonon coupling with its ground state, Boltzmann resistivity and Eliashberg equations, stopped early after an imaginary phonon (11 atoms, 243 k-points, 9-point q-mesh): 55 min on 60 vCPUs (Intel Xeon).", "Together these used 55 vCPU-hours."]}}